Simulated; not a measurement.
{"formula": "Ti3Bi", "space_group": "P2_1/m", "property": "Bader charges", "method": {"name": "r²SCAN, with Bader's analysis of the density", "program": "our DFT code", "known_error": "In our tests on over 100 crystals, our DFT code's and VASP's mean charges of an element differed by 0.01 e in the median, and by about 0.3 e at most, in perchlorates, where our DFT code's match a calculation with all the electrons."}, "notes": ["Sites are numbered by element in the order of the structure's list, and are given only where an element's atoms differ by 0.05 e or more.", "A Bader charge is not an oxidation state: in a salt it's usually smaller, and in an alloy it also counts how the atoms share the space.", "Our own script averages the atoms' charges, and gives any maximum of the density on a bond between two like atoms of a non-metal or metalloid to those atoms.", "Electrons between the atoms, as in an electride, count as an atom's unless the density has a maximum there.", "The values leave out spin–orbit coupling.", "The remaining notes are on the crystal's structure and ground state.", "r²SCAN can give a metal moments that are too large, or that the real one lacks, and can choose the wrong order."], "values": {"mean_charges_e": {"Ti": 0.48, "Bi": -1.45}, "charges_of_unlike_sites_e": {"Ti1": 0.5, "Ti2": 0.57, "Ti3": 0.38}, "mean_basin_volumes_Å3": {"Ti": 15.3, "Bi": 29.7}}, "structure": {"cell": {"a": 5.424, "b": 4.781, "c": 5.873, "beta": 96.73}, "sites": [["Ti", "2e", 0.1269, 0.25, 0.4501], ["Ti", "2e", 0.153, 0.25, 0.9562], ["Ti", "2e", 0.6572, 0.25, 0.2235], ["Bi", "2e", 0.6504, 0.25, 0.7301]], "relaxed_in": "r²SCAN", "starting_structure": "a calculated one from the Open Quantum Materials Database"}, "ground_state": {"method": "r²SCAN", "program": "our DFT code", "energy_above_hull_meV_per_atom": 31, "magnetic_order": "antiferromagnetic"}, "notes_on_the_results": {"notes": ["The remaining notes are on the crystal's structure and ground state.", "The crystal's relaxation began in space group Pmmn with 8 atoms in the primitive cell, and didn't keep that symmetry.", "The crystal lies 31 meV per atom above another structure of this formula, one from our own calculations in space group C2/m."]}, "run_times": {"this_property": ["Our DFT code, r²SCAN single point with Bader charges (16 atoms, 294 k-points, spin-polarised): 35 s on 16 vCPUs (AMD EPYC)."]}}